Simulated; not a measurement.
{"film": "Rh", "face": "Rh(111)", "precursor": "Rh(EtCp)(CO)2", "co_reactants": ["H2O"], "abbreviations": {"EtCpH": "1-ethylcyclopentadiene, C7H10", "EtCp": "ethylcyclopentadienyl, C7H9"}, "about": "A calculated cycle of thermal atomic layer deposition (ALD), in growth on one face of the film itself, so it says nothing of nucleation on another material. Its values are calculated, and use a measurement only where they say so. The precursor and the process may never have been tried, and volatility wasn't calculated. * marks an adsorbed species, (g) a gas and (s) a solid. Formulas show which atoms are joined, and no multiple bonds.", "caveat": "In rev-vdW-DF2's tests of this slab with Cl, CO and an adatom, a finer k-mesh than the energies' moved an energy of adsorption by up to 0.01 eV (0.6%), a wider cell (where the site was the same) by 0.04 eV (2.1%), and more held layers by 0.06 eV (3.0%), where the percentages are of those energies' mean size. The clean slab has no moment in rev-vdW-DF2, but r²SCAN+rVV10 has a magnetic state that is 3 meV an atom lower, which isn't used.", "series": ["Thermal ALD on Rh(111) with H2O, in which the metal's precursor changes", "Thermal ALD on Rh(111) from Rh(EtCp)(CO)2, in which the co-reactant changes", "Thermal ALD from Rh(EtCp)(CO)2 and H2O, in which the film or its face changes"], "conditions": "Rh(EtCp)(CO)2 at 10 Pa for 2 s, then H2O at 100 Pa for 10 s, each followed by 5 s in vacuum.", "method": {"slab": "The slab was cut from the crystal at rev-vdW-DF2's lattice (a = 3.811 Å), and is 6.6 Å thick, with its lowest 50% of atoms held.", "dft": "Plane-wave PAW DFT in our DFT code. Each adsorbed fragment and each step was calculated alone on a slab about 11 to 14 Å wide. Learned potentials proposed poses and paths, and rev-vdW-DF2 gave the structures and the adsorbates' harmonic vibrations. r²SCAN+rVV10, optB88-vdW and RPBE are single points on those. optB88-vdW is close kin to rev-vdW-DF2, so their agreement shows little. RPBE has no dispersion, and can leave a molecule unbound on those structures, which acts as a false barrier to its landing, so its kinetics means little for bulky precursors.", "network": "The steps were listed by rule: the loss of each ligand, the scissions of small fragments, chosen transfers of H and of ligands, and the ways to volatile products. A step outside that list may be faster. A metal complex or silane that any of our cycles doses is taken only in the pose in which it lands, even where a step makes it on the face. Some have a form that is lower by 0.2 to about 2 eV, so such a step can be far too slow. A larger ligand breaks down only by the one or two routes that a rough search with the learned potential PET-MAD found easiest, and takes H in one order. That choice matters: for one Ru precursor, adding other cycles' carbon fragments cut the growth 7 to 600 times, and the precursor's own deposition thousands of times.", "rates": "Harmonic transition-state theory, on the adsorbates' own modes less a saddle's lowest, with those under 50 cm⁻¹ raised to that, and ideal gases with their full entropy. There's no tunnelling, and equivalent paths count once. Diffusion and a molecule's landing in its adsorbed state are assumed to have no barrier. An atom joins or leaves a solid, with no barrier, as a bare adatom. On a flat face a lone one usually lies well above the solid, so the last ligand may leave more easily at a real step or island. A metal atom can also do so with one of the face's O, as at a kink, and in a further run with one halogen. Either can give etching, which may or may not be real. Where DFT's layers of a compound film's own elements, or of Al or Zn, gather into islands, atoms also pass straight between those and the solids, which can speed etching as well as growth, though a step's values are a lone adatom's. Other atoms first have to leave theirs.", "simulation": "Our own mean-field rate equations, with 15 sites a nm² and nothing fitted to measurements, ran from the clean face for up to 100 cycles. Residues can go on building up for thousands, so even a growth that isn't marked as still changing may later fall, or stop. By-products never return, one with a metal, Si or B but no C or H leaves no faster than its vapour pressure in that functional allows (where it isn't also a reactant, and the calculated solids and 100 Pa of O2 can make it up; RPBE's is often many powers of ten above the others', and can give false etching), and the face keeps its structure. In a cycle, residues stay on top and block the face, and a solid that their chemical potentials favour is only noted. The precursor was also run by itself, on the steps that all its cycles on this face share, and once more with its metal's carbides, nitrides, oxides and phosphides free to grow and one atomic layer of the film within reach. Any carbon of its own can also become graphite, with no barrier, in a third such run, and in no other. In those three its own O, and its N except on a nitride, are crowded as its other fragments are. No other solid has a surface of its own, so the model can miss the growth of an oxide that ends a real window. The cycles ended sooner only where they repeated exactly, or were very slow to integrate. Any others are marked as still changing if their deposit varied by over 5% plus 0.005 atoms a nm² in the last 30, unless they swing. A swing's mean can depend on the time steps. Bare foreign adatoms that are under 1e-20 a site name no solid, unless the face also holds islands of them, or bare carbon chains.", "crowding": "A fragment's binding weakens as in DFT's layers of it, or of one with the same two or more atoms other than H, and steeply beyond the densest, which a small cell can make too sharp for a large ligand. Any other, and NH3, is raised by the layer's spreading pressure times its van der Waals footprint, and if it's volatile by at most its binding. Any attraction in DFT's layers is left out, unless single atoms gather into islands. A gas with a calculated vapour pressure counts as volatile above 1e-4 Pa, a sharp switch that can itself start or stop the growth. Only this cycle's own layers lend their curves, so another cycle on this face may crowd the same fragment differently. A molecule that may lie on top of the layer takes almost no room, so one that evaporates slowly can pile up past a layer. A metal complex's saddle is raised as its reactants are, and any other by the mean of its two sides. There are no hydrogen bonds between unlike species, so NH3 and H2O are hindered too much. In 5678 of our rev-vdW-DF2 calculations of a fragment or a saddle in a layer of another, made after this rule was chosen, the mean rise was 0.52 eV, and 0.80 eV by this rule, whose mean error was 0.50 eV (77% of the rises' mean size). 40% of those layers were of O, CO, Cl or F, and 75% on pure metals. A full layer can jam, since a step's products need their whole size in it, which can give a false lack of growth. Growth can be very sensitive to those sizes: making one residue 7% smaller cut one cycle's a hundredfold, and giving fragments that differ only in H their own sizes, in place of one, moved some onsets by over 200 K, in several functionals alike. The model also assumes that H crowds only H, that bare metal atoms crowd only each other, that a co-reactant's own O, N, halogen, Si, B, Al or Zn species crowd only each other (but for O beside a halide or oxide precursor), and that all the rest crowd each other. In DFT's layers those groups do crowd each other. The assumption stands in for a real layer's defects and for reactions on top of it, so the groups' amounts can add up to more than a real face holds. One further run has a single group. Where a layer was calculated in two cells, and its lone fragment binds more strongly in the wider one than in the narrower, that gain counts as part of the crowding here, also for the fragments that take its curve, and so isn't in the printed steps."}, "checks_against_measurements": ["This model missed our pass mark against published processes (70% of each outcome right, and temperatures within 50 K, better than guessing their median and 75% in order). So did an earlier version, whose cases guided its changes. It ran at its own doses, on flat faces, and is fitted to no case, but wasn't built blind to any. Growth counted, self-limited or not, at any temperature that the paper tried, unless one foreign solid stayed favoured. The figures are rev-vdW-DF2's. Its new cases are too few for a pass. Of 6 processes that grew the metal, it grew it in 3, but all of those are just old cases with one more dose. In 6 that grew an oxide or a nitride, it grew no metal, but nothing else either. For 7 precursors, its temperatures of decomposition were a mean 219 K from the published ones (42% of the absolute temperature; +162 K with its sign), or 120 K (23%; +40 K) if their carbon can become graphite, against 85 K for guessing their median. Many of the published ones are only upper bounds, and one is disputed. On the old cases, which are no test of the changes, it grew the metal in 19 of the 24 that did (RPBE in 4, and rev-vdW-DF2 in 2 if every adsorbate crowds every other), and wrongly in 3 of the 11 that didn't. It was off by 78 K (16%; +58 K) in 18 lowest reported temperatures of growth, against 47 K for guessing, and by 267 K (50%; +255 K) in 8 of decomposition, or 126 K (24%; +37 K) with graphite, against 86 K. Temperatures outside 50 to 650 °C count as those ends, and without graphite 9 of the 15 precursors didn't decompose below 650 °C. Most of the processes that grew the metal burn the ligands of Ru, Rh or Ir, and none confirms the model's growth from a chloride, or of a silicide or an aluminide.", "Against the tabulated enthalpies of 26 whole reactions of 12 precursors (halides, carbonyls and RuO₄), for each molecule of precursor, the mean absolute error was 1.57 eV (47% of the mean size) in rev-vdW-DF2, 1.59 (47%) in r²SCAN+rVV10, 1.94 (57%) in optB88-vdW and 1.76 (52%) in RPBE. Every one was too far uphill in every method, so the methods' spread doesn't show this error. VASP repeated three of them in all but RPBE, and was a further 0.05 to 0.36 eV uphill (2% to 13% of the error). In rev-vdW-DF2, 93 differences between them of over 0.3 eV (5.1 on average) were 15% off, and 95% had the right sign. So rev-vdW-DF2 missed our pass mark (0.5 eV and 15%). For 3 that burn two precursors' ligands, the mean absolute error was 5.53 eV (8.9% of the mean size) in rev-vdW-DF2, 4.46 (7.1%) in r²SCAN+rVV10, 5.67 (9.1%) in optB88-vdW and 4.88 (7.8%) in RPBE. So rev-vdW-DF2 missed our pass mark (the same).", "Against 15 barriers of small molecules on Ru, Rh, Ir and NiAl, derived from measurements (three are those of functionals that match molecular beams, one of them RPBE), the mean absolute error was 0.41 eV (46% of the mean size) in rev-vdW-DF2, 0.50 (55%) in r²SCAN+rVV10, 0.35 (39%) in optB88-vdW and 0.16 (18%) in RPBE. On average rev-vdW-DF2 put the 7 from the gas 0.56 eV (77%) too low, the 5 splittings on the surface 0.29 eV (31%) too low and the 3 recombinations 0.28 eV (22%) too high. In rev-vdW-DF2, 29 differences between them of over 0.2 eV (0.87 on average) were 58% off, and 86% had the right sign. So rev-vdW-DF2 missed our pass mark (0.2 eV and 25%, with differences under 50% off and 85% right in sign). RPBE met it. Trends between faces are barely tested. No measured case had a halogen, a precursor or a large ligand, or was on Mo or a silicide.", "Against 9 binding energies of H, O and small molecules on Ru, Rh and Ir, derived from measurements, the mean absolute error was 0.33 eV (29% of the mean size) in rev-vdW-DF2, 0.49 (43%) in r²SCAN+rVV10, 0.33 (29%) in optB88-vdW and 0.29 (25%) in RPBE. In rev-vdW-DF2, all of them were too strong. RPBE's error is mostly that of NH₃ and two alkanes, which it binds too weakly or not at all. In rev-vdW-DF2, 7 differences between them of over 0.2 eV (0.61 on average) were 25% off, and 100% had the right sign. So rev-vdW-DF2 missed our pass mark (0.2 eV and 25%, with differences under 50% off and 85% right in sign). Trends between faces are barely tested. No measured case had a halogen, a precursor or a large ligand, or was on Mo or a compound."], "this_network": {"fragments": 78, "steps": {"with a saddle": 107, "with an estimated top": 1}, "layers": 11}, "how_steps_are_given": "Each functional's list is the reaction energy and the barrier (electronic, in eV), and log10 of the rate constant per second at 200, 300 and 400 °C. All are for the bare face, and count from reactants that lie apart, so crowding changes them. A rate is the constant times each reactant's coverage, and a landing's is for one site at its dose's pressure. The bonds and the prefactor are rev-vdW-DF2's, and the prefactor goes with the electronic barrier at 300 °C. The lists of fastest steps rank only scissions, chosen transfers and desorption, and not additions or most other reverse steps, which may be faster.", "cycle": {"simulation": "rev-vdW-DF2's at 400 °C", "outcome": "self-limited growth", "its last cycle's balance for each Rh atom, to two figures, without traces but with side reactions, which an endless supply of gas can make huge": "Rh(EtCp)(CO)2(g) + 9.2 H2O(g) → Rh(s) + 0.39 cyclo[C(CHCH3)CHCHCHCH](g) + 4.8 CO2(g) + 1.4 CO(g) + 12 H2(g)", "route": "One closed route along that cycle's net flows, for one unit of Rh. Others run beside it, so its net reaction needn't be the balance.", "net": {"reaction": "Rh(EtCp)(CO)2(g) + 16 H2O(g) → Rh(s) + 9 CO2(g) + 41/2 H2(g)", "electronic energy, and free energy at 200, 300 and 400 °C with each gas at 1 bar, in eV": {"rev-vdW-DF2": [6.61, -3.15, -4.43, -5.77], "r²SCAN+rVV10": [8.23, -1.53, -2.81, -4.15], "optB88-vdW": [5.8, -3.96, -5.24, -6.58], "RPBE": [6.1, -3.66, -4.95, -6.28]}, "agreement": "The functionals agree on the sign at 300 °C, where they differ by up to 2.43 eV, or 56% of its mean size.", "by_other_methods": {"about": "Enthalpy at 298 K, partly from measurement. The gases and the solid's free atoms are in each method, in Gaussians, with rev-vdW-DF2's vibrations. The atoms condense by their elements' measured enthalpies of sublimation (CRC Handbook, 2000), and a compound forms from its elements in rev-vdW-DF2. It has no spin–orbit coupling, whose lowering of a heavy atom would put deposition further downhill. No rate or simulation uses it. Against the tabulated enthalpies of 12 reductions of gaseous halides and oxides by H₂, the mean absolute error was 0.46 eV (20% of the mean size) in ωB97M-V, 0.55 (23%) in ωB97M(2) and 0.35 (15%) in CCSD(T). So ωB97M-V missed our pass mark (0.5 eV and 15%). On the 26 reactions by which the slabs' methods were checked, the mean absolute error was 0.72 eV (21% of the mean size) in ωB97M-V, 0.85 (25%) in ωB97M(2) and 0.32 (9.4%) in CCSD(T). On the 3 that burn ligands, the mean absolute error was 1.68 eV (2.7% of the mean size) in ωB97M-V, 1.68 (2.7%) in ωB97M(2) and 0.32 (2.1%) in CCSD(T) (on the 1 that gave a value). No scored case had Rh or Ir.", "enthalpy_at_25_°C_eV": {"CCSD(T)": 6.2, "ωB97M-V": 5.68, "ωB97M(2)": 5.81}}}, "doses": [{"dose": "Rh(EtCp)(CO)2", "sum": "Rh(EtCp)(CO)2(g) + 2 O* → Rh(s) + CCHCHC(C)CHC* + 2 CO2(g) + 3 H2(g)", "steps": [{"step": "Rh(EtCp)(CO)2(g) → Rh(EtCp)(CO)2*", "rev-vdW-DF2": [-3.37, 0.0, 3.7, 3.7, 3.6], "r²SCAN+rVV10": [-3.89, 0.0, 3.7, 3.7, 3.6], "optB88-vdW": [-3.41, 0.0, 3.7, 3.7, 3.6], "RPBE": [-1.35, 0.0, 3.7, 3.7, 3.6]}, {"step": "Rh(EtCp)(CO)2* → Rh(EtCp)(CO)* + CO*", "rev-vdW-DF2": [-0.55, 0.04, 12.6, 12.6, 12.7], "r²SCAN+rVV10": [-0.57, 0.02, 12.8, 12.8, 12.8], "optB88-vdW": [-0.49, 0.04, 12.6, 12.6, 12.7], "RPBE": [-0.53, 0.1, 11.9, 12.1, 12.2], "bonds_at_the_saddle": "Rh–C 2.46 Å", "log10_prefactor": 13.0}, {"step": "Rh(EtCp)(CO)* → Rh(EtCp)* + CO*", "rev-vdW-DF2": [-0.06, 0.11, 11.5, 11.7, 11.9], "r²SCAN+rVV10": [-0.08, 0.08, 11.8, 12.0, 12.1], "optB88-vdW": [-0.01, 0.1, 11.6, 11.8, 12.0], "RPBE": [-0.15, 0.06, 12.0, 12.1, 12.2], "bonds_at_the_saddle": "Rh–C 2.71 Å", "log10_prefactor": 12.7}, {"step": "Rh(EtCp)* → Rh(cyclo[C(CHCH3)CHCHCHCH])* + H*", "rev-vdW-DF2": [-0.28, 0.82, 5.4, 6.6, 7.5], "r²SCAN+rVV10": [-0.47, 0.79, 5.7, 6.9, 7.7], "optB88-vdW": [-0.08, 0.92, 4.3, 5.7, 6.8], "RPBE": [0.58, 1.18, 1.5, 3.4, 4.8], "bonds_at_the_saddle": "C–H 1.57 Å", "log10_prefactor": 13.8}, {"step": "Rh(cyclo[C(CHCH3)CHCHCHCH])* → Rh* + cyclo[C(CHCH3)CHCHCHCH]*", "rev-vdW-DF2": [-0.01, 0.33, 9.3, 9.9, 10.3], "r²SCAN+rVV10": [0.01, 0.34, 9.1, 9.8, 10.2], "optB88-vdW": [-0.06, 0.29, 9.7, 10.2, 10.6], "RPBE": [0.03, 0.44, 8.1, 8.9, 9.4], "bonds_at_the_saddle": "Rh–C 2.57 Å", "log10_prefactor": 12.7}, {"step": "cyclo[C(CHCH3)CHCHCHCH]* → cyclo[C(CHCH2)CHCHCHCH]* + H*", "rev-vdW-DF2": [-0.15, 0.6, 7.4, 8.3, 9.0], "r²SCAN+rVV10": [-0.24, 0.57, 7.7, 8.6, 9.2], "optB88-vdW": [-0.04, 0.71, 6.2, 7.4, 8.2], "RPBE": [0.04, 0.75, 5.9, 7.1, 7.9], "bonds_at_the_saddle": "C–H 1.34 Å", "log10_prefactor": 13.6}, {"step": "cyclo[C(CHCH2)CHCHCHCH]* → cyclo[C(CHCH)CHCHCHCH]* + H*", "rev-vdW-DF2": [0.0, 0.54, 8.7, 9.5, 10.0], "r²SCAN+rVV10": [-0.07, 0.51, 9.0, 9.7, 10.2], "optB88-vdW": [0.11, 0.64, 7.6, 8.5, 9.2], "RPBE": [0.12, 0.66, 7.4, 8.4, 9.1], "bonds_at_the_saddle": "C–H 1.61 Å", "log10_prefactor": 14.2}, {"step": "cyclo[C(CHCH)CHCHCHCH]* → cyclo[C(CHC)CHCHCHCH]* + H*", "rev-vdW-DF2": [0.0, 0.55, 8.5, 9.3, 9.9], "r²SCAN+rVV10": [-0.05, 0.56, 8.4, 9.3, 9.9], "optB88-vdW": [0.05, 0.62, 7.8, 8.8, 9.4], "RPBE": [0.02, 0.59, 8.0, 9.0, 9.6], "bonds_at_the_saddle": "C–H 1.59 Å", "log10_prefactor": 14.2}, {"step": "cyclo[C(CHC)CHCHCHCH]* → CHCHCHC(CH)CHC*", "rev-vdW-DF2": [0.55, 1.17, 0.9, 3.0, 4.5], "r²SCAN+rVV10": [0.51, 1.19, 0.7, 2.8, 4.3], "optB88-vdW": [0.66, 1.26, -0.1, 2.2, 3.8], "RPBE": [0.67, 1.26, -0.1, 2.2, 3.8], "bonds_at_the_saddle": "C–C 1.99 Å", "log10_prefactor": 13.3}, {"step": "CHCHCHC(CH)CHC* → CCHCHC(CH)CHC* + H*", "rev-vdW-DF2": [-0.14, 0.44, 9.7, 10.4, 10.8], "r²SCAN+rVV10": [-0.21, 0.41, 10.0, 10.6, 11.0], "optB88-vdW": [-0.07, 0.51, 9.0, 9.8, 10.3], "RPBE": [-0.1, 0.49, 9.2, 9.9, 10.5], "bonds_at_the_saddle": "C–H 1.59 Å", "log10_prefactor": 14.2}, {"step": "CCHCHC(CH)CHC* → CCHCHC(C)CHC* + H*", "rev-vdW-DF2": [-0.15, 0.42, 10.3, 10.9, 11.3], "r²SCAN+rVV10": [-0.17, 0.44, 10.0, 10.7, 11.1], "optB88-vdW": [-0.15, 0.42, 10.2, 10.8, 11.3], "RPBE": [-0.29, 0.3, 11.5, 11.9, 12.2], "bonds_at_the_saddle": "C–H 1.59 Å", "log10_prefactor": 14.6}, {"step": "CO* + O* → CO2*", "times": "2", "rev-vdW-DF2": [0.95, 1.43, -2.1, 0.6, 2.5], "r²SCAN+rVV10": [1.12, 1.54, -3.2, -0.3, 1.7], "optB88-vdW": [0.86, 1.39, -1.6, 1.0, 2.9], "RPBE": [0.38, 1.36, -1.2, 1.3, 3.1], "bonds_at_the_saddle": "O–C 1.78 Å", "log10_prefactor": 13.2}, {"step": "CO2* → CO2(g)", "times": "2", "rev-vdW-DF2": [0.17, 0.17, 12.3, 12.4, 12.5], "r²SCAN+rVV10": [0.27, 0.27, 11.3, 11.6, 11.8], "optB88-vdW": [0.23, 0.23, 11.7, 11.9, 12.1], "RPBE": [-0.11, 0.0, 13.0, 13.1, 13.1], "log10_prefactor": 14.0}, {"step": "2 H* → H2*, with no saddle by assumption", "times": "3", "note": "Many starts of H2* fell apart as they relaxed on the learned potential PET-MAD, so the simulation lets it split and rejoin with no saddle, beside any path that has one. DFT didn't test that.", "reaction_energy_eV": {"rev-vdW-DF2": 0.57, "r²SCAN+rVV10": 0.62, "optB88-vdW": 0.53, "RPBE": 0.53}}, {"step": "H2* → H2(g)", "times": "3", "rev-vdW-DF2": [0.47, 0.47, 9.4, 10.2, 10.7], "r²SCAN+rVV10": [0.65, 0.65, 7.4, 8.6, 9.3], "optB88-vdW": [0.39, 0.39, 10.3, 10.9, 11.3], "RPBE": [0.22, 0.22, 12.0, 12.3, 12.6], "log10_prefactor": 14.3}, {"step": "Rh* → Rh(s)", "reaction_energy_eV": {"rev-vdW-DF2": -1.55, "r²SCAN+rVV10": -1.62, "optB88-vdW": -1.47, "RPBE": -1.36}}]}, {"dose": "H2O", "sum": "CCHCHC(C)CHC* + 16 H2O(g) → 7 CO2(g) + 35/2 H2(g) + 2 O*", "steps": [{"step": "CCHCHC(C)CHC* → CCHCHCCHC* + C*", "rev-vdW-DF2": [0.17, 1.19, 0.7, 2.9, 4.4], "r²SCAN+rVV10": [-0.02, 1.19, 0.7, 2.8, 4.4], "optB88-vdW": [0.27, 1.19, 0.7, 2.9, 4.4], "RPBE": [0.36, 1.22, 0.4, 2.6, 4.1], "bonds_at_the_saddle": "C–C 2.33 Å", "log10_prefactor": 13.3}, {"step": "CCHCHCCHC* → CHCCHCHC* + C*", "rev-vdW-DF2": [0.24, 1.34, -0.4, 2.0, 3.8], "r²SCAN+rVV10": [0.23, 1.43, -1.3, 1.3, 3.1], "optB88-vdW": [0.16, 1.23, 0.8, 3.0, 4.6], "RPBE": [0.08, 1.16, 1.5, 3.6, 5.1], "bonds_at_the_saddle": "C–C 2.15 Å", "log10_prefactor": 13.8}, {"step": "CHCCHCHC* → CCHCHC* + CH*", "rev-vdW-DF2": [-0.42, 0.83, 4.2, 5.6, 6.7], "r²SCAN+rVV10": [-0.61, 0.8, 4.5, 5.9, 6.9], "optB88-vdW": [-0.27, 0.89, 3.6, 5.1, 6.3], "RPBE": [-0.22, 0.88, 3.6, 5.2, 6.3], "bonds_at_the_saddle": "C–C 2.35 Å", "log10_prefactor": 13.0}, {"step": "CCHCHC* → CHCHC* + C*", "rev-vdW-DF2": [0.54, 1.53, -2.7, 0.0, 2.0], "r²SCAN+rVV10": [0.39, 1.54, -2.8, 0.0, 1.9], "optB88-vdW": [0.56, 1.56, -3.1, -0.3, 1.7], "RPBE": [0.59, 1.58, -3.3, -0.4, 1.6], "bonds_at_the_saddle": "C–C 2.08 Å", "log10_prefactor": 13.5}, {"step": "CHCHC* → CCHC* + H*", "rev-vdW-DF2": [0.23, 0.75, 6.4, 7.6, 8.4], "r²SCAN+rVV10": [0.19, 0.75, 6.4, 7.6, 8.4], "optB88-vdW": [0.32, 0.84, 5.5, 6.8, 7.8], "RPBE": [0.29, 0.81, 5.8, 7.1, 8.0], "bonds_at_the_saddle": "C–H 1.63 Å", "log10_prefactor": 14.2}, {"step": "CCHC* → CHC* + C*", "rev-vdW-DF2": [-0.02, 1.13, 2.1, 4.2, 5.6], "r²SCAN+rVV10": [-0.18, 1.13, 2.2, 4.2, 5.6], "optB88-vdW": [0.04, 1.13, 2.2, 4.2, 5.6], "RPBE": [0.07, 1.18, 1.6, 3.7, 5.2], "bonds_at_the_saddle": "C–C 2.15 Å", "log10_prefactor": 14.1}, {"step": "H2O(g) → H2O*", "times": "16", "rev-vdW-DF2": [-0.5, 0.0, 5.3, 5.2, 5.2], "r²SCAN+rVV10": [-0.64, 0.0, 5.3, 5.2, 5.2], "optB88-vdW": [-0.51, 0.0, 5.3, 5.2, 5.2], "RPBE": [-0.08, 0.0, 3.7, 3.8, 3.9]}, {"step": "CHC* → CH* + C*", "rev-vdW-DF2": [-0.45, 0.87, 3.6, 5.2, 6.3], "r²SCAN+rVV10": [-0.57, 0.85, 3.9, 5.4, 6.5], "optB88-vdW": [-0.45, 0.86, 3.7, 5.2, 6.3], "RPBE": [-0.42, 0.87, 3.6, 5.1, 6.3], "bonds_at_the_saddle": "C–C 2.29 Å", "log10_prefactor": 12.8}, {"step": "CH* → C* + H*", "times": "2", "rev-vdW-DF2": [0.28, 1.03, 3.5, 5.2, 6.4], "r²SCAN+rVV10": [0.17, 0.98, 3.9, 5.6, 6.8], "optB88-vdW": [0.35, 1.09, 2.8, 4.6, 5.9], "RPBE": [0.37, 1.1, 2.7, 4.5, 5.9], "bonds_at_the_saddle": "C–H 1.61 Å", "log10_prefactor": 14.2}, {"step": "2 H* → H2*, with no saddle by assumption", "times": "35/2", "values": "as above"}, {"step": "H2* → H2(g)", "times": "35/2", "values": "as above"}, {"step": "CO2* → CO2(g)", "times": "7", "values": "as above"}, {"step": "H2O* + O* → 2 OH*", "times": "16", "rev-vdW-DF2": [0.26, 0.37, 8.8, 9.2, 9.6], "r²SCAN+rVV10": [0.11, 0.37, 8.7, 9.2, 9.5], "optB88-vdW": [0.26, 0.38, 8.7, 9.2, 9.5], "RPBE": [0.53, 0.53, 6.8, 7.7, 8.5], "bonds_at_the_saddle": "O–H 1.32 Å, H–O 1.14 Å", "log10_prefactor": 12.5}, {"step": "OH* → H* + O*", "times": "32", "rev-vdW-DF2": [-0.29, 1.0, 4.3, 5.8, 6.9], "r²SCAN+rVV10": [-0.29, 1.11, 3.1, 4.8, 6.1], "optB88-vdW": [-0.25, 1.05, 3.8, 5.4, 6.6], "RPBE": [-0.3, 0.97, 4.6, 6.1, 7.1], "bonds_at_the_saddle": "O–H 1.36 Å", "log10_prefactor": 14.6}, {"step": "C* + O* → CO*", "times": "7", "rev-vdW-DF2": [-0.96, 1.84, -6.1, -2.7, -0.3], "r²SCAN+rVV10": [-0.79, 2.03, -8.2, -4.4, -1.8], "optB88-vdW": [-1.0, 1.84, -6.1, -2.7, -0.3], "RPBE": [-1.24, 1.8, -5.7, -2.4, 0.0], "bonds_at_the_saddle": "C–O 1.86 Å", "log10_prefactor": 13.5}, {"step": "CO* + O* → CO2*", "times": "7", "values": "as above"}]}]}, "competing_reactions": {"fastest_steps_of_each_reactant_and_ligand": {"Rh(EtCp)(CO)2*": [{"step": "Rh(EtCp)(CO)2* → Rh(EtCp)(CO)* + CO*", "values": "as above"}, {"step": "Rh(EtCp)(CO)2* → Rh(CO)2* + (EtCp)*", "note": "Its top is the highest of several saddles.", "rev-vdW-DF2": [-0.74, 0.33, 10.4, 10.8, 11.1], "r²SCAN+rVV10": [-0.96, 0.23, 11.5, 11.7, 11.9], "optB88-vdW": [-0.57, 0.37, 10.0, 10.5, 10.9], "RPBE": [-0.05, 0.88, 4.6, 6.0, 7.0], "bonds_at_the_saddle": "Rh–C 2.94 Å", "log10_prefactor": 13.7}, {"step": "Rh(EtCp)(CO)2* → Rh(cyclo[C(CHCH3)CHCHCHCH])(CO)2* + H*", "rev-vdW-DF2": [-0.81, 0.53, 8.9, 9.6, 10.1], "r²SCAN+rVV10": [-1.08, 0.5, 9.3, 9.9, 10.4], "optB88-vdW": [-0.56, 0.62, 8.0, 8.9, 9.5], "RPBE": [0.07, 0.83, 5.7, 7.0, 7.9], "bonds_at_the_saddle": "C–H 1.57 Å", "log10_prefactor": 14.3}, {"step": "Rh(EtCp)(CO)2* → Rh(EtCp)(CO)2(g)", "rev-vdW-DF2": [3.37, 3.37, -16.7, -10.5, -6.2], "r²SCAN+rVV10": [3.89, 3.89, -22.2, -15.1, -10.1], "optB88-vdW": [3.41, 3.41, -17.1, -10.9, -6.5], "RPBE": [1.35, 1.35, 4.8, 7.2, 8.9], "log10_prefactor": 19.1}], "H2O*": [{"step": "H2O* → H2O(g)", "rev-vdW-DF2": [0.5, 0.5, 10.1, 10.8, 11.3], "r²SCAN+rVV10": [0.64, 0.64, 8.6, 9.6, 10.2], "optB88-vdW": [0.51, 0.51, 10.0, 10.7, 11.2], "RPBE": [0.08, 0.08, 13.0, 13.1, 13.1], "log10_prefactor": 15.2}, {"step": "H2O* + O* → 2 OH*", "values": "as above"}, {"step": "H2O* → OH* + H*", "rev-vdW-DF2": [-0.03, 0.92, 4.4, 5.8, 6.7], "r²SCAN+rVV10": [-0.17, 0.97, 3.9, 5.4, 6.4], "optB88-vdW": [0.01, 0.95, 4.1, 5.5, 6.5], "RPBE": [0.24, 1.01, 3.5, 5.0, 6.1], "bonds_at_the_saddle": "O–H 1.53 Å", "log10_prefactor": 13.9}], "(EtCp)*": [{"step": "(EtCp)* → cyclo[C(CHCH3)CHCHCHCH]* + H*", "rev-vdW-DF2": [-0.46, 0.34, 10.3, 10.8, 11.2], "r²SCAN+rVV10": [-0.56, 0.31, 10.7, 11.1, 11.4], "optB88-vdW": [-0.39, 0.43, 9.4, 10.1, 10.5], "RPBE": [-0.27, 0.48, 8.9, 9.7, 10.2], "bonds_at_the_saddle": "C–H 1.42 Å", "log10_prefactor": 13.8}], "CO*": [{"step": "CO* → CO(g)", "rev-vdW-DF2": [2.1, 2.1, -5.7, -1.9, 0.7], "r²SCAN+rVV10": [2.3, 2.3, -7.8, -3.7, -0.8], "optB88-vdW": [2.0, 2.0, -4.6, -1.0, 1.5], "RPBE": [1.58, 1.58, -0.2, 2.7, 4.6], "log10_prefactor": 16.6}, {"step": "CO* → C* + O*", "rev-vdW-DF2": [0.96, 2.8, -16.9, -11.8, -8.2], "r²SCAN+rVV10": [0.79, 2.83, -17.2, -12.1, -8.4], "optB88-vdW": [1.0, 2.84, -17.4, -12.2, -8.5], "RPBE": [1.24, 3.04, -19.5, -13.9, -10.0], "bonds_at_the_saddle": "C–O 1.86 Å", "log10_prefactor": 12.8}]}, "the_precursor_alone": {"about": "One dose and purge of the precursor on the clean face at 400 °C, in rev-vdW-DF2's simulation.", "gases_given_off_less_taken_up_per_nm2": {"H2(g)": 9.5, "CO(g)": 9.3, "Rh(EtCp)(CO)2(g)": -4.7, "cyclo[C(CHCH3)CHCHCHCH](g)": 1.8}, "left_on_each_nm2": {"CCHCHC(C)CHC*": 2.9}, "one_of_its_routes": "Rh(EtCp)(CO)2(g) → Rh(s) + cyclo[C(CHCH3)CHCHCHCH](g) + 2 CO(g) + 1/2 H2(g)", "steps": [{"step": "Rh(EtCp)(CO)2(g) → Rh(EtCp)(CO)2*", "values": "as above"}, {"step": "Rh(EtCp)(CO)2* → Rh(EtCp)(CO)* + CO*", "values": "as above"}, {"step": "Rh(EtCp)(CO)* → Rh(EtCp)* + CO*", "values": "as above"}, {"step": "Rh(EtCp)* → Rh(cyclo[C(CHCH3)CHCHCHCH])* + H*", "values": "as above"}, {"step": "Rh(cyclo[C(CHCH3)CHCHCHCH])* → Rh* + cyclo[C(CHCH3)CHCHCHCH]*", "values": "as above"}, {"step": "cyclo[C(CHCH3)CHCHCHCH]* → cyclo[C(CHCH3)CHCHCHCH](g)", "rev-vdW-DF2": [3.64, 3.64, -19.2, -12.5, -7.9], "r²SCAN+rVV10": [4.16, 4.16, -24.9, -17.2, -11.8], "optB88-vdW": [3.5, 3.5, -17.7, -11.3, -6.8], "RPBE": [1.64, 1.64, 2.0, 5.0, 7.1], "log10_prefactor": 19.4}, {"step": "CO* → CO(g)", "times": "2", "values": "as above"}, {"step": "2 H* → H2*, with no saddle by assumption", "times": "1/2", "values": "as above"}, {"step": "H2* → H2(g)", "times": "1/2", "values": "as above"}, {"step": "Rh* → Rh(s)", "values": "as above"}]}, "by_thermodynamics": {"about": "Each reactant's most favourable overall reaction by itself or with the film, whatever its rate, among the calculated solids and this network's gases, by rev-vdW-DF2's free energy at 300 °C.", "Rh(EtCp)(CO)2": {"reaction": "Rh(EtCp)(CO)2(g) → Rh(s) + 23/4 C(s) + CO2(g) + 9/4 CH4(g)", "electronic energy, and free energy at 200, 300 and 400 °C with each gas at 1 bar, in eV": {"rev-vdW-DF2": [-3.59, -4.76, -4.98, -5.18], "r²SCAN+rVV10": [-3.7, -4.86, -5.08, -5.29], "optB88-vdW": [-3.64, -4.8, -5.02, -5.23], "RPBE": [-2.69, -3.86, -4.08, -4.28]}, "agreement": "The functionals agree on the sign at 300 °C, where they differ by up to 1.00 eV, or 21% of its mean size."}, "H2O": "none"}, "decomposition_in_the_gas": {"method": "Single points in Gaussian bases in our DFT code, on PBE0-D3(BJ) structures, for the single steps that a search with the learned potential OrbMol-v2 found likeliest. Saddles have transition-state theory's rates, and bonds that break without one a ceiling, from rejoining at every collision. The rates are for 10 Pa of the vapour in 100 Pa of N2, and are forward ones alone, so less is lost where the products rejoin. Surfaces, chains and routes of several steps aren't counted, and can be far faster. Against 5 measured rates of silanes' and aluminium alkyls' eliminations at high pressure, the rates were off by a mean factor of 18.1 in ωB97M-V, 19.8 in PBE0-D3(BJ) and 86.0 in r²SCAN-D4. As free-energy barriers, in ωB97M-V, 8 differences between them of over 0.2 eV (0.68 on average) were 29% off, and 100% had the right sign. So ωB97M-V missed our pass mark (tenfold, with differences under 50% off and 85% right in sign). No transition metal's rate was checked, nor the slowing at low pressure. These rates aren't in the simulation.", "Rh(EtCp)(CO)2": {"fastest_at_400_°C": "Rh(EtCp)(CO)2 → Rh(EtCp)(CO) + CO", "log10 of a ceiling on the calculated channels' forward rate per second at 200, 300 and 400 °C": {"ωB97M-V": [-4.7, -0.7, 2.1], "PBE0-D3(BJ)": [-7.9, -3.3, -0.1], "r²SCAN-D4": [-9.3, -4.5, -1.1], "ωB97M(2)": [-7.3, -2.9, 0.3], "CCSD(T)": [-6.4, -2.1, 0.9]}}, "H2O": {"fastest_at_400_°C": "H2O → OH + H", "log10 of a ceiling on the calculated channels' forward rate per second at 200, 300 and 400 °C": {"ωB97M-V": [-45.4, -36.0, -29.4], "PBE0-D3(BJ)": [-44.1, -35.0, -28.5], "r²SCAN-D4": [-44.1, -34.9, -28.5], "ωB97M(2)": [-45.7, -36.3, -29.6], "CCSD(T)": [-45.7, -36.3, -29.6]}}}}, "simulated_growth": {"about": "Simulated every 25 °C. Growth is the metal's atoms a nm² in the last cycle, and counts from 0.15. It's unlimited, as in chemical vapour deposition, if it's over 30 or if a dose of the precursor by itself still deposits over a quarter as much after 200 to 1,900 s of it, on the shared steps, which lack any traps or routes that this cycle's add. That deposit may then still be changing, by tenfold or more. What one reactant deposits otherwise is named at about that share, and etching is a net loss of the metal. Such rates assume an endless supply of gas. Self-limited growth needn't be saturated, since the cycle may clear the residues that stop a reactant by itself. A window is where growth is self-limited, the metal's share of the deposit is within 9 at.% of the film's, the precursor doesn't go on depositing with its residues, and no foreign solid is named. One is named only if it's favoured at the end of every dose (in unlimited growth, of the precursor's), among the elements and the incomplete set of compounds, nearly all binary, that were calculated. The face also has to hold over one atom a nm² of each of its foreign elements, even if only in whole ligands, so a solid may be favoured within a window too. Of several, the one that gains most for each of its atoms is named, though another may be more stable. Wherever growth passed those tests as self-limited, up to five cycles were also run with the precursor's dose 100 times as long, and likewise with that of any co-reactant with Al or Zn. The precursor's part of a deposit is its metal, and that co-reactant's is all the rest. Unless that part was then under 4.5 atoms a nm², or under 7.5 times the usual growth, whole runs followed with the dose 10 and 100 times as long, and one that swings gives its mean. A rise from one length to the next is steep if each usual dose's length adds over 0.15 atoms a nm², and over a quarter of the usual growth. Growth doesn't count as self-limited where that part passes 45 atoms a nm² (80 for the precursor on a metal, with a co-reactant of Si or B, or with one of Al or Zn where the precursor alone deposits under 0.15) with or after a steep rise, even if it then levels off. Where the hundredfold dose gave under 45, but over 13.5 and over 22.5 times the usual growth, a dose 1,000 times as long was run too, which counts only if its own rise is steep. All those runs start from the clean face, which a longer dose can poison sooner, so a rise can be missed. The amounts are given up to 400 °C, and not for the further runs. All four functionals put every checked deposition from a halide, a carbonyl or RuO4 too far uphill, by about half of its enthalpy's mean size, so a lack of growth, or etching, may be false even where they agree.", "doubt": "The precursor's carbon has no sink in the model's main runs, so any that stays shuts the face, and limits the growth by assumption. A lack of deposition by the precursor alone, or a window's upper end, is therefore no sign that it's stable. In the other limit, if its carbon can also become graphite with no barrier, which may be too easy, the precursor alone first goes on depositing at 325 °C in rev-vdW-DF2. Only bare C atoms and chains become graphite, so any other fragments can jam the face, and delay that by over 100 K. Growth counts as self-limited at 125 °C in RPBE, though it's unlimited at a lower temperature. Only thresholds tell the two apart, so it may still rise in step with the dose. Growth counts as self-limited at 500 to 575 °C in rev-vdW-DF2, but may not be saturated, since at up to 100 K less the deposit rises steeply with a longer dose. Whether rev-vdW-DF2 has a window rests on which adsorbates are assumed to crowd each other.", "rev-vdW-DF2": {"outcomes": {"50 to 275 °C": "no growth of Rh, with solid C favoured", "300 to 350 °C": "self-limited growth, with solid C favoured", "375 to 450 °C": "self-limited growth", "475 °C": "growth; the deposit rises steeply with a longer dose of Rh(EtCp)(CO)2, to several layers", "500 to 575 °C": "self-limited growth", "600 to 650 °C": "unlimited growth, with solid C favoured"}, "°C": [100, 150, 200, 250, 300, 350, 400], "Rh in a cycle": [0, 0, 0, 0.012, 0.81, 4.7], "Rh from the precursor alone, with no sink for its carbon": [0, 0, 0, 0.0074, 0.013, 0.021, 0.024], "Rh from the precursor alone, if its residues can form solids, and its carbon graphite, with no barrier": [0, 0, 0, 12, 17], "atoms a nm² in a cycle with longer doses of Rh(EtCp)(CO)2": {"350 °C": {"times as long": [1, 10, 100], "Rh": [0.81, 2.6, 7.9]}}, "C left in broken ligands by its first dose": [15, 20, 20, 20, 20, 20, 20], "at_275_°C_where_the_cycles_give_no_growth": {"left_on_each_nm2": {"O*": 8.0, "CCHCHC(C)CHC*": 2.8, "CCHCHC*": 0.17}, "most_limiting_step": "Rh(EtCp)(CO)2* → Rh(cyclo[C(CHCH3)CHCHCHCH])(CO)2* + H*, in the dose and purge of Rh(EtCp)(CO)2. Its barrier on the bare face is 0.53 eV. Made ten times faster both ways, it raises the growth a few cycles later from 0.048 to 0.2, the most of 17 tried that pile up no residue. Over the last 20 of 200 more cycles the mean growth is 0.079 with that haste, and 0.044 without."}}, "r²SCAN+rVV10": {"outcomes": {"50 to 350 °C": "no growth of Rh, with solid C favoured", "375 °C": "self-limited growth, with solid C favoured", "400 to 625 °C": "self-limited growth", "650 °C": "unlimited growth, with solid C favoured"}, "°C": [100, 150, 200, 250, 300, 350, 400], "Rh in a cycle": [0, 0, 0, 0, 0.014, 3.1], "Rh from the precursor alone, with no sink for its carbon": [0.0077, 0, 0, 0, 0, 0, 0], "Rh from the precursor alone, if its residues can form solids, and its carbon graphite, with no barrier": [0.0077, 0, 0, 0, 0.022, 0.068, 7.9], "C left in broken ligands by its first dose": [14, 19, 21, 21, 21, 21, 21], "at_350_°C_where_the_cycles_give_no_growth": {"left_on_each_nm2": {"O*": 8.0, "CCHCHC*": 2.7, "CCHCHC(C)CHC*": 1.1}, "most_limiting_step": "cyclo[C(CHCH3)CHCHCHCH]* → cyclo[C(CHCH3)CHCHCHCH](g), in the dose and purge of Rh(EtCp)(CO)2. Its barrier on the bare face is 4.16 eV. Made ten times faster both ways, it raises the growth a few cycles later from 0.075 to 0.32, the most of 29 tried that pile up no residue. Over the last 20 of 200 more cycles the mean growth is 0.28 with that haste, and 0.069 without."}}, "optB88-vdW": {"outcomes": {"50 to 225 °C": "no growth of Rh, with solid C favoured", "250 to 350 °C": "self-limited growth, with solid C favoured", "375 to 425 °C": "self-limited growth", "450 °C": "growth; the deposit rises steeply with a longer dose of Rh(EtCp)(CO)2, to several layers", "475 to 650 °C": "unlimited growth, with solid C favoured"}, "°C": [100, 150, 200, 250, 300, 350, 400], "Rh in a cycle": [0.0065, 0.012, 0.058, 0.17, 1.8, 7.5, 18], "Rh from the precursor alone, with no sink for its carbon": [0.011, 0.011, 0.029, 0.028, 0.033, 0.053, 0.37], "Rh from the precursor alone, if its residues can form solids, and its carbon graphite, with no barrier": [0.011, 0.011, 0.27, 0.61, 110, 130], "atoms a nm² in a cycle with longer doses of Rh(EtCp)(CO)2": {"250 °C, where a longer dose's amounts are still changing": {"times as long": [1, 10, 100], "Rh": [0.17, 0.34, 0.78]}, "275 °C, where a longer dose's amounts are still changing": {"times as long": [1, 10, 100], "Rh": [0.58, 1.2, 2.8]}, "300 °C": {"times as long": [1, 10, 100], "Rh": [1.8, 3.8, 9.4]}, "350 °C": {"times as long": [1, 10, 100], "Rh": [7.5, 20, 66]}}, "still_changing_in_the_last_cycle": "200 to 275 °C", "earlier_cycles_that_did_grow_where_the_last_doesn't,_if_ten_or_more": {"200 °C": 10, "225 °C": 40}, "C left in broken ligands by its first dose": [15, 20, 20, 20, 20, 20, 20], "at_225_°C_where_the_cycles_give_no_growth": {"left_on_each_nm2": {"O*": 8.0, "CCHCHC(C)CHC*": 2.9}, "most_limiting_step": "Rh(EtCp)(CO)2* → Rh(EtCp)(CO)* + CO*, in the dose and purge of Rh(EtCp)(CO)2. Its barrier on the bare face is 0.04 eV. Made ten times faster both ways, it raises the growth a few cycles later from 0.081 to 0.2, the most of 16 tried that pile up no residue. Over the last 20 of 200 more cycles the mean growth is 0.11 with that haste, and 0.043 without."}}, "RPBE": {"outcomes": {"50 °C": "no growth of Rh, with solid C favoured", "75 to 100 °C": "unlimited growth, with solid C favoured", "125 °C": "self-limited growth, with solid C favoured", "150 to 650 °C": "unlimited growth, with solid C favoured"}, "°C": [100, 150, 200, 250, 300, 350, 400], "Rh in a cycle": [2.5, 0.6, 8.9, 50, 170, 600, 240], "Rh from the precursor alone, with no sink for its carbon": [1.1, 0.35, 7.7, 10, 9.5, 28, 70], "Rh from the precursor alone, if its residues can form solids, and its carbon graphite, with no barrier": [1.1, 0.47, 120, 1800, 3800, 13000], "atoms a nm² in a cycle with longer doses of Rh(EtCp)(CO)2": {"125 °C, where a longer dose's amounts are still changing": {"times as long": [1, 10, 100], "Rh": [4.7, 0.56, 3.6]}}, "still_changing_in_the_last_cycle": "100 to 250 °C", "C left in broken ligands by its first dose": [0.42, 4.9, 16, 16, 16, 17, 15], "at_50_°C_where_the_cycles_give_no_growth": {"left_on_each_nm2": {"CO*": 6.0, "cyclo[C(CHC)CHCHCHCH]*": 0.55}, "most_limiting_step": "CO* → CO(g), in the dose and purge of Rh(EtCp)(CO)2. Its barrier on the bare face is 1.58 eV. Made ten times faster both ways, it raises the growth a few cycles later from 0.032 to 0.18, the most of 7 tried that pile up no residue. Over the last 20 of 200 more cycles the mean growth is 0.14 with that haste, and 0.032 without."}}, "rev-vdW-DF2, if every adsorbate crowds every other": {"50 to 300 °C": "no growth of Rh, with solid C favoured", "325 to 375 °C": "self-limited growth, with solid C favoured", "400 to 650 °C": "unlimited growth, with solid C favoured"}}, "one_simulated_cycle": {"about": "Cycle 3 of rev-vdW-DF2's simulation at 400 °C, on each nm². Only the largest amounts are given.", "doses": [{"dose": "Rh(EtCp)(CO)2", "gases_given_off_less_taken_up": {"H2(g)": 8.4, "CO(g)": 6.1, "Rh(EtCp)(CO)2(g)": -4.7, "CO2(g)": 3.4, "cyclo[C(CHCH3)CHCHCHCH](g)": 1.8, "H2O(g)": 1.2}, "left_after_its_purge": {"O*": 3.4, "CCHCHC(C)CHC*": 2.8}}, {"dose": "H2O", "gases_given_off_less_taken_up": {"H2(g)": 48, "H2O(g)": -44, "CO2(g)": 19, "CO(g)": 0.73, "O2(g)": 0.044}, "left_after_its_purge": {"O*": 8.0}}]}, "simulated_window_up_to_400_°C": {"rev-vdW-DF2": "375 to 400 °C", "r²SCAN+rVV10": "400 °C", "optB88-vdW": "375 to 400 °C", "RPBE": "none", "agreement": "The functionals disagree on whether there is one.", "rev-vdW-DF2, if every adsorbate crowds every other": "none", "what the precursor's own deposition leaves of each window if its carbon can also become graphite with no barrier": {"rev-vdW-DF2": "none", "r²SCAN+rVV10": "none", "optB88-vdW": "none"}, "caveat": "Within rev-vdW-DF2's window, a long dose of the precursor by itself favours solid C. It might go on decomposing on that solid, which the model can't show, so a real window may end far lower.", "solids_within_a_cycle": "At 400 °C rev-vdW-DF2 favours solid C after Rh(EtCp)(CO)2, by 0.96 eV an atom. The model keeps such atoms on top, for another dose to remove, so a real film may be less pure, or that solid.", "self-limited growth, without the window's other conditions": {"rev-vdW-DF2": "300 to 400 °C", "r²SCAN+rVV10": "375 to 400 °C", "optB88-vdW": "250 to 400 °C", "RPBE": "125 °C"}}}